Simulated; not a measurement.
{"material": "A free film of monoclinic (P2₁/c) ZrO2 with (011) faces, 8 layers of cations thick, at +3% biaxial strain, bare", "series": ["A free film of monoclinic (P2₁/c) ZrO2 with (011) faces, 8 layers of cations thick, bare. What changes is the strain.", "A free film of a compound in the phase monoclinic (P2₁/c) with (011) faces, 8 layers of cations thick, at +3% biaxial strain, bare. What changes is the compound.", "A free film of ZrO2 with faces that come from the fluorite cube's {110}, 8 layers of cations thick, at +3% biaxial strain, bare. What changes is the phase and its face."], "method": "Plane-wave PAW DFT in VASP 6.6.1, with static nuclei and a 600 eV cutoff, on a neutral periodic film of Zr16O32 with 14 Å of vacuum and a dipole correction. It was cut from the crystal's r²SCAN+rVV10 structure (indexed on a cell of 5.130, 5.234 and 5.291 Å at 90.0°, 99.1° and 90.0°), with a face of 5.284 × 7.666 Å at 83.5°. Energies are on a 3×1 k-mesh that is shifted off Γ. Levels are on a 2×2 one with Γ, which can miss a band's edge, and so are HSE06's energies, as differences from r²SCAN+rVV10's. One-shot HSE06 is HSE06's energy and levels on r²SCAN+rVV10's orbitals, without self-consistency. There is no vibrational energy, substrate or electrode. The learned potential PET-MAD, with an electrostatic term of ours, relaxed 247 arrangements of a face on 1 cut between the layers of cations, with the inside held, and then 10 whole films. It also relaxed 7 starts made from the forms that like films take at another thickness or strain, in a smaller cell or in a like compound. With steps from PET-MAD, r²SCAN+rVV10 relaxed 1 structure. No larger cell was searched, and no other phase unless this film or a like one fell into it. Every atom was free, with no symmetry. The other functionals' values are single points on that structure and on its crystal's. By our own marks, a film keeps its phase if at most a twentieth of its middle layers' bonds break, as few are new, and as vectors they lie within 0.42 Å of the crystal's on average. A bond that moves by over 1.2 Å counts as broken.", "known_errors": ["r²SCAN+rVV10's bare surface energies, as means over Wulff shapes, against 17 measured on oxides, nearly all by calorimetry on powders: 28% off on average (our mark is 25%), and 7 are too large in size; the changes between them are 79% off (mark 50%), and 37 of 49 go the right way. This missed our marks. The measurements disagree too: monoclinic ZrO2 has 3.45 J/m² by its heat of solution (Radha et al., 2009), and 1.93 by that of adsorbing water (Drazin and Castro, 2015).", "r²SCAN+rVV10's shifts of the outer atoms, against 18 from diffraction on TiO2, Al2O3, MgO and ZnO: 64% off on average (our mark is 40%), and 12 are too large in size; 16 of 18 have the right sign. This missed our marks.", "The crystals' ionisation energies in HSE06, one-shot or self-consistent, against 9 from photoemission on oxides and GaN: 7% off on average (our mark is 10%), and 3 are too large in size; the changes between them are 71% off (mark 50%), and 24 of 27 go the right way. This missed our marks.", "A search with twice the effort, from another seed, found a lower form, by over 0.02 J/m², in 0 of 40 bare films that keep their phase. The largest gain was 0.00 J/m², or 0% of their mean surface energy.", "The records give the forms so found, but a film with no such start may have missed as much.", "In PBEsol, Quantum ESPRESSO's energies for each area differ from VASP's by 1.1% on average, in 82 of our bare films.", "On average over the 319 of our bare ZrO2 films that had both, one-shot HSE06 differs from self-consistent HSE06 by 0.2% in the energy for each area, +0.05 eV (+0.6%) in the ionisation energy and +0.12 eV (+2.4%) in the gap."], "thickness_at_the_crystal's_density_nm": 1.44, "r²SCAN+rVV10_phase": "Of the 78 bonds that its middle has as cut, it has broken 0, and it has made 0 new. As vectors they lie 0.10 Å from the crystal's. The coordination there is 6.6. So it keeps its phase.", "energies": {"about": "The film's energy over that of its crystal under the same strain, for the area of its two faces, so it's their mean.", "surface_energy_J_per_m2": {"r²SCAN+rVV10": 1.669, "r²SCAN": 1.465, "PBEsol": 1.366, "LDA": 1.546, "one-shot HSE06": 1.349, "HSE06": 1.35, "spread_as_percent_of_the_main_value": 19}, "the_compound's_usual_phase": "monoclinic (P2₁/c)", "the_film's_energy_over_that_phase's_crystal_meV_per_cation": {"r²SCAN+rVV10": 579.4, "r²SCAN": 503.3, "PBEsol": 488.9, "LDA": 576.1, "one-shot HSE06": 477.2, "HSE06": 477.0}, "its_own_crystal's_part_of_that_meV_per_cation": {"r²SCAN+rVV10": 55.4, "r²SCAN": 43.4, "PBEsol": 60.1, "LDA": 90.6, "one-shot HSE06": 53.7, "HSE06": 53.0}}, "r²SCAN+rVV10_stress": {"about": "The film's stress beyond its crystal's, as the mean of its two faces. It's positive where a face would shrink, and x is along the cell's first axis.", "surface_stress_N_per_m": {"xx": -2.74, "yy": 0.91, "xy": 0.53}, "the_crystal's_own_GPa": {"xx": 8.74, "yy": 7.8, "xy": -1.05}}, "levels_eV": {"the_top's_vacuum_over_the_bottom's": {"r²SCAN+rVV10": 0.0, "r²SCAN": 0.0, "PBEsol": 0.0, "LDA": 0.0, "HSE06": 0.0}, "about_the_edges": "Against the vacuum beside each face. The film's own edges are its last filled and first empty levels, wherever in the film they lie. The crystal's edges are those of the bulk, placed by the mean potential at the middle layers' cations, so they leave out surface states and confinement.", "the_film's_own_edges": {"r²SCAN+rVV10": {"top": {"ionisation_energy": 6.29, "electron_affinity": 2.2}, "bottom": {"ionisation_energy": 6.29, "electron_affinity": 2.2}, "gap": 4.09}, "one-shot HSE06": {"top": {"ionisation_energy": 7.02, "electron_affinity": 1.76}, "bottom": {"ionisation_energy": 7.02, "electron_affinity": 1.76}, "gap": 5.26}, "HSE06": {"top": {"ionisation_energy": 6.95, "electron_affinity": 1.81}, "bottom": {"ionisation_energy": 6.95, "electron_affinity": 1.81}, "gap": 5.14}}, "the_crystal's_edges": {"r²SCAN+rVV10": {"top": {"ionisation_energy": 6.2, "electron_affinity": 2.03}, "bottom": {"ionisation_energy": 6.2, "electron_affinity": 2.03}, "gap": 4.17}, "one-shot HSE06": {"top": {"ionisation_energy": 6.92, "electron_affinity": 1.58}, "bottom": {"ionisation_energy": 6.92, "electron_affinity": 1.58}, "gap": 5.35}, "HSE06": {"top": {"ionisation_energy": 6.85, "electron_affinity": 1.6}, "bottom": {"ionisation_energy": 6.85, "electron_affinity": 1.6}, "gap": 5.25}}}, "r²SCAN+rVV10_structure": {"about": "Coordinations are Hoppe's effective ones, with their weighted bond lengths. An anion's charge is Bader's, with its hydrogens'. A face's anions are those down to 1.2 Å under its outer layer of cations.", "space_group_within_0.05_A": "P-1", "its_cut_leaves_two_like_faces": true, "the_crystal": {"coordination": 6.6, "bond_A": 2.155, "bader_charge_e": 2.68, "anions": ["4 O on 3 cations at 2.11 Å, -1.31 e", "4 O on 4 cations at 2.23 Å, -1.37 e"]}, "layers_of_cations_from_the_top": {"coordination": [4.9, 6.3, 6.5, 6.6, 6.6, 6.5, 6.3, 4.9], "bond_A": [2.071, 2.146, 2.145, 2.156, 2.156, 2.145, 2.146, 2.072], "bader_charge_e": [2.6, 2.67, 2.67, 2.68, 2.68, 2.67, 2.67, 2.6]}, "spacings_between_them_A": [1.157, 2.301, 1.412, 2.183, 1.412, 2.3, 1.157], "their_changes_from_the_crystal's_percent": [-22.2, 8.3, -5.1, 2.8, -5.0, 8.3, -22.2], "each_face's_anions_and_any_foreign_ones_inside": {"top": ["1 O on 2 cations at 1.98 Å, -1.21 e", "4 O on 3 cations at 2.15 Å, -1.33 e"], "bottom": ["1 O on 2 cations at 1.98 Å, -1.21 e", "4 O on 3 cations at 2.15 Å, -1.33 e"]}, "cell_A": [[5.284, 0.0, 0.0], [0.865, 7.617, 0.0], [0.0, 0.0, 27.3]], "fractional_positions": {"O": "0.2088 0.4360 0.7432; 0.7585 0.0438 0.7326; 0.6887 0.5804 0.7274; 0.3028 0.0880 0.7083; 0.1939 0.7720 0.6960; 0.8422 0.2970 0.6683; 0.7416 0.8245 0.6585; 0.3601 0.3937 0.6545; 0.2741 0.9579 0.6104; 0.8867 0.5533 0.6040; 0.8005 0.0841 0.5964; 0.4203 0.6010 0.5731; 0.3111 0.2796 0.5593; 0.9280 0.8042 0.5354; 0.8457 0.3312 0.5289; 0.4507 0.9211 0.5219; 0.3712 0.4744 0.4781; 0.9762 0.0640 0.4711; 0.8938 0.5912 0.4647; 0.5108 0.1157 0.4406; 0.4016 0.7943 0.4269; 0.0208 0.3111 0.4037; 0.9352 0.8419 0.3961; 0.5472 0.4374 0.3896; 0.4610 0.0018 0.3455; 0.0795 0.5705 0.3416; 0.9789 0.0983 0.3318; 0.6272 0.6233 0.3040; 0.5181 0.3073 0.2917; 0.1323 0.8150 0.2726; 0.0626 0.3514 0.2674; 0.6120 0.9594 0.2568", "Zr": "0.5372 0.8412 0.7188; 0.5184 0.3003 0.7179; 0.0219 0.5420 0.6848; 0.0054 0.0244 0.6672; 0.6280 0.3555 0.5982; 0.6156 0.8100 0.5853; 0.1133 0.0718 0.5452; 0.1060 0.5287 0.5348; 0.7160 0.8666 0.4653; 0.7080 0.3235 0.4548; 0.2058 0.5855 0.4147; 0.1933 0.0399 0.4019; 0.8152 0.3709 0.3329; 0.7986 0.8534 0.3152; 0.3022 0.0952 0.2821; 0.2836 0.5541 0.2812"}}, "run_times": ["a crystal's r²SCAN+rVV10 relaxation in VASP, with steps from PET-MAD, 2 runs (12 atoms): 274 to 849 s each on 16 vCPUs (AMD EPYC).", "a search of the faces with the learned potential PET-MAD, 2 runs (48 atoms): 213 to 265 s each on 16 vCPUs (AMD EPYC).", "a film's r²SCAN+rVV10 relaxation in VASP, with steps from PET-MAD (48 atoms): 583 s on 16 vCPUs (Intel Xeon).", "relaxations with the learned potential PET-MAD, 2 runs (48 atoms): 35 s each on 8 vCPUs (AMD EPYC).", "a film's single points in VASP, in r²SCAN+rVV10, r²SCAN, PBEsol and the LDA, with Bader's charges by critic2 (48 atoms): 1,127 s on 16 vCPUs (AMD EPYC).", "a film's one-shot HSE06 single point in VASP, after one in r²SCAN+rVV10 (48 atoms): 1,021 s on 16 vCPUs (Intel Xeon).", "a film's HSE06 single point in VASP, after one in r²SCAN+rVV10 (48 atoms): 5,434 s on 32 vCPUs (Intel Xeon).", "a crystal's single points in VASP, in r²SCAN+rVV10, r²SCAN, PBEsol and the LDA, with Bader's charges by critic2, 2 runs (12 atoms): 224 to 294 s each on 8 vCPUs (AMD EPYC).", "a crystal's one-shot HSE06 single point in VASP, after one in r²SCAN+rVV10, 3 runs (12 atoms): 176 to 298 s each on 8 vCPUs (AMD EPYC).", "a crystal's HSE06 single point in VASP, after one in r²SCAN+rVV10, 3 runs (12 atoms): 1,148 to 1,316 s each on 32 vCPUs (AMD EPYC).", "a crystal's single points in VASP, in r²SCAN+rVV10, r²SCAN, PBEsol and the LDA, with Bader's charges by critic2 (12 atoms): 179 s on 16 vCPUs (AMD EPYC)."]}